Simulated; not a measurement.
{"material": "amorphous SiO₂/largely crystalline HfO₂ with an oxide layer of 75% Li and 25% Eu", "family": "dipole layers between amorphous silica and largely crystalline hafnia", "design": {"dopant": "Li", "codopant": "Eu", "share": 25}, "added_cations_1e14_per_cm2": {"Eu": 1.81, "Li": 5.44}, "method": "Learned potentials made this structure. NEP89 quenched the two films, and PET-MAD relaxed them, and then, with every mass set to 25 u, melted the middle of the stack at 5000 K, held it at 3200 K for 4.5 ps, cooled it to 1400 K in 9 ps and then to 100 K, and relaxed it. r²SCAN in VASP at 420 eV (PAW, Γ point, dipole correction) then relaxed it for up to 12 steps, towards 0.12 eV/Å. Atoms tagged 0 stayed where the potentials put them, and those tagged 2 moved as one body. A threshold shift is the vacuum step of a blank, which is the same stack with a layer of HfO₂, less this stack's. The learned potential is poor for open 4f shells, so it melted Y in place of Eu, and only the DFT relaxation tells the two apart. There Eu is trivalent, with its 4f electrons held in the core, so their levels are left out of the gap. Our DFT code has no PAW file of Eu, Gd or Yb with 4f in the core, so VASP calculated these cells. The undoped ones are our DFT code's.", "check_against_measurements": "This method missed its check: for six elements, differences between mean shifts were 0.32 V off, where 0.25 was allowed and predicting no change gives 0.44. That supports a large change's direction, and not its size. The other quantities are unchecked. No measured shift was compared for Eu. No measured shift was compared for Li.", "limits": "There is no silicon channel, gate metal or fixed charge, and the layer was put at the interface by hand. The potentials have no explicit long-range electrostatics. PET-MAD's energies favour large dipoles more than r²SCAN's do, so it probably exaggerates differences between layers. The slab's free faces can set its gap. The melt's height is fixed by an assumed volume for each oxide, which the added thickness mostly repeats.", "note": "This is one small glass. Its step scatters from glass to glass by 0.6 to 1.2 V, depending on the layer, so only the mean of many is a prediction. A state's shares are of its weight inside VASP's PAW spheres, and another division would give other shares.", "zero_of_the_shifts": "The blank only adds HfO₂ to HfO₂, which should shift nothing, yet its vacuum step lies 0.26 ± 0.05 V from that of the stack with no layer, for an unknown cause. So the zero of these shifts is unsure by about that much, and those from the blank were mostly more negative than the measured ones.", "threshold_shift_of_all_cells_V": {"mean": -0.708, "standard_error": 0.075, "cells": 128, "mean_from_the_stack_with_no_layer": -0.443}, "r2SCAN": {"vacuum_step_hafnia_less_silica_eV": -1.329, "slab_gap_eV": 4.042, "highest_filled_state_shares": {"O": 0.99, "Si": 0.01, "Hf": 0.0, "Eu": 0.0, "Li": 0.0}, "lowest_empty_state_shares": {"O": 0.14, "Si": 0.0, "Hf": 0.85, "Eu": 0.0, "Li": 0.0}, "threshold_shift_V": 0.184, "largest_force_left_eV_per_angstrom": 0.128, "dopants": {"Eu": {"effective_coordination_number": 5.55, "oxygen_bond_angstrom": 2.338, "share_of_its_oxygens_on_Si": 0.33, "share_of_its_oxygens_on_Hf": 0.83}, "Li": {"effective_coordination_number": 3.4, "oxygen_bond_angstrom": 2.012, "share_of_its_oxygens_on_Si": 0.57, "share_of_its_oxygens_on_Hf": 0.62}}, "Si_O_Si_bridges": 43, "oxygens_on_one_Si": 11, "O_O_bonds": 0}, "structure_from_the_learned_potentials": {"cell_angstrom": [10.5, 10.5, 28.0], "elements": "O O O O O O O O O Si O O Si Si O Si Si Si O O O O O O O Si O O O O O Si O O O O O O O O O O Si Si Si O Si O O O Si O O O Si Si O O Si Si Si O Si O Si Si O O Si O Si Si O Hf O O Hf Hf Hf O O Hf Hf O O O O Hf O O O O Hf Hf Hf Hf Hf O O O O Hf Hf O O O Hf O Hf O O O Hf Hf O O Hf O O Hf O Hf O O O Hf Hf O O O O O O Hf O O O O O O O O O O O Eu Li Eu Li Li O O O O Li Li Li O", "tags": "01101110110101000101001000100111001000011100110111111101000100000100111121112212122111121122111111222112222212221121222222121221111122122212111111111111111111", "positions_angstrom": [[2.528, 2.356, 7.925], [2.636, 8.723, 11.518], [9.198, 0.189, 10.787], [9.384, 2.866, 5.652], [1.179, 1.596, 12.868], [0.84, 4.112, 12.245], [7.236, 1.233, 12.381], [5.701, 1.542, 8.31], [2.441, 9.275, 13.958], [2.186, 8.343, 9.94], [9.777, 0.232, 5.922], [1.181, 6.916, 10.637], [1.121, 2.605, 8.699], [8.325, 1.483, 11.188], [4.651, 5.591, 5.383], [5.046, 5.304, 8.537], [5.757, 1.38, 6.698], [9.897, 9.51, 9.894], [10.267, 6.33, 7.738], [7.546, 2.225, 9.977], [6.161, 8.542, 8.04], [0.676, 4.146, 8.543], [4.592, 8.171, 13.19], [8.3, 8.687, 6.371], [2.06, 7.514, 8.523], [2.782, 2.344, 6.307], [2.386, 6.61, 13.066], [6.246, 7.569, 5.597], [6.214, 5.723, 7.505], [9.353, 8.106, 10.489], [1.019, 9.562, 9.932], [10.097, 6.709, 10.873], [2.756, 3.814, 5.619], [6.211, 10.37, 6.223], [5.152, 1.836, 10.907], [10.495, 1.789, 7.858], [9.468, 9.701, 8.377], [2.093, 6.323, 6.214], [4.251, 1.66, 6.084], [3.77, 8.925, 9.424], [1.163, 2.219, 10.287], [6.003, 8.42, 10.864], [6.706, 8.83, 6.543], [8.045, 3.649, 6.239], [2.953, 8.119, 12.962], [10.246, 2.965, 14.713], [3.29, 5.213, 6.201], [5.748, 6.087, 12.0], [9.409, 2.565, 11.761], [4.851, 6.598, 9.454], [1.15, 2.172, 14.506], [5.602, 3.999, 9.356], [7.086, 7.718, 13.444], [9.718, 6.279, 12.376], [1.117, 7.121, 7.252], [5.825, 2.065, 12.394], [1.428, 1.684, 5.658], [7.371, 4.934, 5.411], [9.78, 4.975, 8.504], [0.528, 2.63, 11.721], [6.162, 5.963, 5.9], [6.855, 2.518, 6.262], [9.676, 9.382, 6.806], [8.59, 4.231, 7.679], [10.389, 1.69, 6.226], [5.212, 8.202, 9.388], [3.717, 4.89, 7.731], [0.492, 8.458, 6.561], [5.908, 7.69, 12.336], [9.382, 5.468, 10.0], [5.956, 2.44, 9.608], [4.9, 4.758, 12.438], [3.775, 9.188, 22.617], [7.39, 6.701, 15.201], [5.494, 10.32, 16.829], [5.867, 7.785, 16.23], [2.026, 2.788, 22.187], [2.027, 8.037, 22.185], [7.3, 9.385, 17.15], [7.278, 6.747, 22.554], [3.53, 0.048, 18.981], [3.775, 5.373, 21.087], [5.526, 8.036, 22.186], [8.934, 0.06, 16.913], [4.422, 4.862, 13.994], [0.475, 2.472, 17.726], [7.537, 5.601, 19.076], [0.28, 0.123, 21.086], [3.656, 4.293, 11.595], [0.526, 5.374, 15.34], [0.274, 3.938, 22.611], [5.525, 9.503, 20.798], [1.892, 1.029, 17.604], [6.89, 4.401, 17.638], [4.452, 6.264, 16.945], [9.048, 6.907, 18.402], [2.52, 5.43, 14.712], [7.218, 0.477, 18.828], [0.277, 6.749, 22.553], [3.778, 1.498, 22.56], [2.027, 4.252, 20.795], [5.219, 1.13, 18.311], [9.97, 4.801, 13.722], [9.029, 9.507, 20.794], [2.029, 1.525, 20.605], [9.03, 6.778, 20.599], [9.026, 2.786, 22.18], [0.277, 9.19, 22.611], [10.214, 4.234, 17.113], [7.274, 3.936, 22.606], [5.523, 1.524, 20.599], [7.278, 1.497, 22.55], [9.192, 1.312, 18.41], [2.082, 8.574, 18.793], [5.526, 6.775, 20.602], [6.09, 5.202, 15.971], [5.525, 2.786, 22.18], [9.026, 4.255, 20.792], [9.032, 1.527, 20.598], [0.276, 5.372, 21.085], [2.029, 6.774, 20.602], [7.277, 0.12, 21.084], [0.401, 0.192, 18.952], [3.776, 3.939, 22.613], [8.568, 7.996, 16.241], [7.275, 5.372, 21.085], [3.776, 0.121, 21.091], [8.583, 5.53, 16.785], [0.275, 7.947, 18.297], [3.141, 7.13, 15.572], [2.07, 9.553, 17.033], [3.68, 7.603, 18.256], [2.029, 9.501, 20.793], [9.028, 8.039, 22.182], [3.293, 4.704, 16.434], [3.776, 6.747, 22.557], [0.277, 1.497, 22.557], [5.524, 4.253, 20.791], [3.612, 1.871, 17.155], [7.277, 9.188, 22.61], [8.578, 3.141, 17.772], [5.992, 2.644, 17.244], [7.526, 8.243, 18.686], [10.49, 5.292, 18.71], [2.395, 3.23, 14.452], [4.554, 3.09, 15.521], [1.803, 10.278, 12.402], [3.806, 9.176, 15.675], [6.038, 7.157, 18.997], [7.527, 5.267, 12.237], [1.427, 1.044, 15.588], [6.188, 3.684, 12.406], [4.812, 1.818, 13.605], [5.149, 5.192, 18.411], [2.155, 5.422, 11.456], [3.172, 2.761, 12.658], [10.334, 9.142, 16.663], [8.107, 5.122, 14.095]]}, "structure_after_r2SCAN": {"cell_angstrom": [10.5, 10.5, 28.0], "elements": "O O O O O O O O O Si O O Si Si O Si Si Si O O O O O O O Si O O O O O Si O O O O O O O O O O Si Si Si O Si O O O Si O O O Si Si O O Si Si Si O Si O Si Si O O Si O Si Si O Hf O O Hf Hf Hf O O Hf Hf O O O O Hf O O O O Hf Hf Hf Hf Hf O O O O Hf Hf O O O Hf O Hf O O O Hf Hf O O Hf O O Hf O Hf O O O Hf Hf O O O O O O Hf O O O O O O O O O O O Eu Li Eu Li Li O O O O Li Li Li O", "tags": "01101110110101000101001000100111001000011100110111111101000100000100111121112212122111121122111111222112222212221121222222121221111122122212111111111111111111", "positions_angstrom": [[2.528, 2.356, 7.925], [2.642, 8.783, 11.536], [9.284, 0.198, 10.762], [9.384, 2.866, 5.652], [1.39, 1.746, 12.909], [0.93, 4.19, 12.2], [7.354, 1.188, 12.365], [5.701, 1.542, 8.31], [2.729, 9.372, 13.965], [2.226, 8.358, 9.939], [9.777, 0.232, 5.922], [1.291, 6.927, 10.641], [1.121, 2.605, 8.699], [8.427, 1.489, 11.173], [4.651, 5.591, 5.383], [5.046, 5.304, 8.537], [5.757, 1.38, 6.698], [9.964, 9.521, 9.871], [10.267, 6.33, 7.738], [7.613, 2.235, 9.974], [6.161, 8.542, 8.04], [0.676, 4.146, 8.543], [4.759, 8.136, 13.028], [8.3, 8.687, 6.371], [2.06, 7.514, 8.523], [2.782, 2.344, 6.307], [2.501, 6.687, 13.123], [6.246, 7.569, 5.597], [6.214, 5.723, 7.505], [9.442, 8.104, 10.444], [1.079, 9.58, 9.871], [10.2, 6.728, 10.849], [2.756, 3.814, 5.619], [6.211, 10.37, 6.223], [5.242, 1.846, 10.928], [10.495, 1.789, 7.858], [9.468, 9.701, 8.377], [2.093, 6.323, 6.214], [4.251, 1.66, 6.084], [3.799, 8.914, 9.438], [1.21, 2.24, 10.289], [6.13, 8.439, 10.759], [6.706, 8.83, 6.543], [8.045, 3.649, 6.239], [3.11, 8.184, 12.944], [10.591, 3.184, 14.806], [3.29, 5.213, 6.201], [6.052, 6.071, 11.859], [9.519, 2.537, 11.785], [4.848, 6.597, 9.458], [1.479, 2.374, 14.527], [5.629, 3.993, 9.336], [7.274, 7.771, 13.307], [9.866, 6.374, 12.376], [1.117, 7.121, 7.252], [5.963, 2.044, 12.396], [1.428, 1.684, 5.658], [7.371, 4.934, 5.411], [9.78, 4.975, 8.504], [0.629, 2.684, 11.738], [6.162, 5.963, 5.9], [6.855, 2.518, 6.262], [9.676, 9.382, 6.806], [8.59, 4.231, 7.679], [10.389, 1.69, 6.226], [5.239, 8.196, 9.37], [3.717, 4.89, 7.731], [0.492, 8.458, 6.561], [6.096, 7.681, 12.208], [9.441, 5.476, 10.02], [6.013, 2.441, 9.602], [5.155, 4.812, 12.392], [4.383, 9.382, 22.584], [7.749, 6.906, 15.069], [6.157, 10.536, 16.725], [6.289, 7.936, 16.157], [2.634, 2.981, 22.154], [2.635, 8.23, 22.152], [7.94, 9.575, 16.963], [7.886, 6.941, 22.521], [4.139, 0.224, 18.959], [4.383, 5.566, 21.054], [6.134, 8.23, 22.153], [9.562, 0.249, 16.896], [4.771, 5.07, 13.956], [1.002, 2.687, 17.722], [8.105, 5.766, 19.076], [0.888, 0.317, 21.053], [3.849, 4.37, 11.626], [0.942, 5.56, 15.381], [0.882, 4.132, 22.578], [6.133, 9.697, 20.764], [2.417, 1.245, 17.571], [7.4, 4.634, 17.617], [4.927, 6.455, 16.913], [9.656, 7.041, 18.46], [2.921, 5.588, 14.774], [7.817, 0.666, 18.81], [0.885, 6.942, 22.52], [4.386, 1.692, 22.526], [2.635, 4.446, 20.762], [5.819, 1.255, 18.257], [10.337, 5.021, 13.77], [9.637, 9.701, 20.76], [2.636, 1.719, 20.572], [9.638, 6.972, 20.566], [9.634, 2.979, 22.147], [0.885, 9.384, 22.578], [10.683, 4.404, 17.08], [7.882, 4.13, 22.574], [6.131, 1.718, 20.566], [7.886, 1.691, 22.517], [9.746, 1.508, 18.389], [2.612, 8.805, 18.757], [6.134, 6.969, 20.569], [6.536, 5.355, 15.95], [6.133, 2.98, 22.148], [9.634, 4.449, 20.759], [9.64, 1.721, 20.564], [0.884, 5.566, 21.052], [2.637, 6.968, 20.569], [7.885, 0.314, 21.052], [0.989, 0.386, 18.938], [4.384, 4.133, 22.58], [8.951, 8.327, 15.756], [7.883, 5.566, 21.052], [4.384, 0.315, 21.058], [9.087, 5.816, 16.795], [0.828, 8.133, 18.228], [3.61, 7.291, 15.542], [2.588, 9.783, 17.01], [4.167, 7.827, 18.189], [2.637, 9.694, 20.76], [9.636, 8.232, 22.149], [3.764, 4.856, 16.453], [4.384, 6.941, 22.524], [0.885, 1.691, 22.524], [6.132, 4.447, 20.758], [4.175, 1.925, 17.056], [7.885, 9.382, 22.577], [9.078, 3.321, 17.722], [6.47, 2.892, 17.343], [8.157, 8.385, 18.464], [11.051, 5.447, 18.684], [2.705, 3.448, 14.401], [5.08, 3.272, 15.495], [1.992, 10.387, 12.515], [4.306, 9.402, 15.577], [6.643, 7.322, 18.927], [7.87, 5.288, 12.231], [1.831, 1.246, 15.59], [6.368, 3.657, 12.429], [4.989, 1.791, 13.639], [5.698, 5.48, 18.406], [2.32, 5.476, 11.482], [3.353, 2.833, 12.631], [11.015, 9.389, 16.487], [8.47, 5.209, 14.139]]}, "run_times": ["melt and quench of 2 cells with the learned potential PET-MAD, 64 runs (158 atoms): 2,385 to 8,023 s each on 4 vCPUs (AMD EPYC, Intel Xeon).", "r²SCAN relaxation in VASP, 128 runs (158 atoms): 841 to 3,343 s each on 16 vCPUs (AMD EPYC, Intel Xeon).", "HSE06 single point in VASP, 4 runs (158 atoms): 1,158 to 1,667 s each on 16 vCPUs (AMD EPYC, Intel Xeon)."]}